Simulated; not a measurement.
{"formula": "Na3OBr", "space_group": "Pm-3m", "property": "orbital make-up of the electronic states", "method": {"name": "r²SCAN, with Löwdin's projections of the states", "program": "our DFT code", "known_error": "In our tests on 61 crystals, our DFT code and VASP agreed within 0.05 eV on a centre and 1 point on a share nine times in ten, but another choice of orbitals often changes a share by 10 to 60% of itself, and typically moves a centre by 0.1 eV, or by 0.3 for an early metal's d and 0.7 for a metal's p."}, "notes": ["Our DFT code projects the states on free atoms' orbitals, made orthogonal by Löwdin's method, and our own script averages over energy, so counts and shares are approximate.", "A shell's centre is the mean energy of the middle 80% of its filled states, over all its element's atoms, and its marks are the means around their 10% and 90% points. Its count includes its share of the bonds, so a formally empty shell has one too.", "What a shell has below the lowest energy that is counted, as in the 2s bands of N, O and F, is left out, so its count can be short.", "Energies are from the valence-band top, and states are counted down to −12 eV. A shell may have gaps between its marks, so its centre is a mean and needn't be a level. Weight in a distant band can pull a mark far out, and the centre too.", "The shares of the highest filled and the lowest empty state are means over any states that are degenerate with them. Those within 0.3 eV can differ, since a flatter band nearby can outweigh that state.", "These states are calculated without spin–orbit coupling, which would split Br 4p.", "The remaining notes are on the crystal's structure and ground state.", "The gap in r²SCAN is typically 20 to 30% too narrow, by our tests."], "caution": "Some of these results are doubtful; see the notes after them.", "values": {"filled_shells": {"O 2p": {"electrons_per_atom": 5.4, "centre_eV": -0.28, "lower_mark_eV": -0.5, "upper_mark_eV": -0.1}, "Br 4p": {"electrons_per_atom": 5.7, "centre_eV": -3.26, "lower_mark_eV": -3.7, "upper_mark_eV": -2.8}}, "shares_within_0.3_eV_of_the_valence_band_top_percent": {"O 2p": 92, "Br 4p": 2, "the rest": 5}, "shares_within_0.3_eV_of_the_conduction_band_bottom_percent": {"O 2p": 2, "Br 4p": 2, "the rest": 96}, "shares_of_the_highest_filled_state_percent": {"O 2p": 93, "Br 4p": 3, "the rest": 4}, "shares_of_the_lowest_empty_state_percent": {"the rest": 100}}, "structure": {"cell": {"a": 4.536}, "sites": [["Na", "3c", 0, 0.5, 0.5], ["O", "1b", 0.5, 0.5, 0.5], ["Br", "1a", 0, 0, 0]], "relaxed_in": "r²SCAN", "starting_structure": "a calculated one from the Materials Project"}, "ground_state": {"method": "r²SCAN", "program": "our DFT code", "energy_above_hull_meV_per_atom": 0, "magnetic_order": "none"}, "notes_on_the_results": {"notes": ["The rest of the states lies in shells that aren't named, such as most elements' outer s, or in no orbital, as between the atoms. At the conduction-band bottom it is so large that the named shells are a poor description. Most metals' empty p shells aren't projected on, so their neighbours' counts and shares take in part of that weight."]}, "run_times": {"this_property": ["Our DFT code, r²SCAN single point with density of states (5 atoms, 6×6×6 k-mesh, 12×12×12 k-mesh for the density of states): 12 s on 4 vCPUs (Intel Xeon)."]}}